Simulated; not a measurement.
{"formula": "K2TiAt6", "space_group": "Fm-3m", "property": "effective masses", "method": {"name": "r²SCAN+rVV10 without spin–orbit coupling or phonons, as the bare bands' conductivity masses, averaged over each edge's carriers at 300 K", "program": "The DFT code and BoltzTraP2 26.3.1", "known_error": "Without spin–orbit coupling, masses in compounds of Tl, Pb, Bi, Po or At can be far off, and in our tests on two lead chalcogenides were about four times the measured ones or more."}, "notes": ["The distance to the next band is the least at one k-point, among the states within 0.1 eV of the edge.", "Spin–orbit coupling on its heavy atoms can change the masses markedly.", "Spin–orbit coupling splits a degenerate valence top, and in our tests on nine cubic crystals made the holes' density-of-states mass 1.8 times lighter.", "The remaining notes are on the crystal's structure and ground state.", "Nearly all the compounds of At from which the hull is built are copies of like elements' compounds, so a missing competing phase is likelier than usual.", "Spin–orbit coupling, left out unless a result names it, is strong in At. In our r²SCAN tests it raised four astatides' formation energies by 0.2 eV per At atom, lowered KAtF₄'s by as much, and narrowed the astatides' gaps by up to 0.9 eV.", "The ground state's two gaps alone don't show whether spin–orbit coupling has inverted the bands.", "With spin–orbit coupling a gap in r²SCAN+rVV10 is usually too narrow, unless the bands are inverted, so it needn't be nearer the real one than the gap without."], "caution": "The crystal's structure or ground state is in some doubt; see the notes after the results.", "values": {"electron_mass_mₑ": 1.6, "electron_density_of_states_mass_mₑ": 6.1, "effective_density_of_conduction_states_at_300_K_per_cm3": 3.8e+20, "conduction_bottom_at": "X", "distance_to_the_next_conduction_band_eV": 0.0, "hole_mass_mₑ": 0.83, "hole_density_of_states_mass_mₑ": 3.4, "effective_density_of_valence_states_at_300_K_per_cm3": 1.6e+20, "valence_top_at": "Γ", "distance_to_the_next_valence_band_eV": 0.0}, "structure": {"cell": {"a": 11.522}, "sites": [["K", "8c", 0.25, 0.25, 0.25], ["Ti", "4a", 0, 0, 0], ["At", "24e", 0.2472, 0, 0]], "relaxed_in": "r²SCAN+rVV10", "starting_structure": "a guess, made by putting other elements into another crystal's structure, with its cell estimated from like compounds, by learned potentials and a fit to DFT's volumes"}, "ground_state": {"method": "r²SCAN+rVV10", "program": "dft", "energy_above_hull_meV_per_atom": 31, "magnetic_order": "none"}, "notes_on_the_results": {"notes": ["Three bands meet at the valence top, to within 5 meV.", "The remaining notes are on the crystal's structure and ground state.", "At its size, the gap in r²SCAN+rVV10 is typically 20 to 40% too narrow, by our tests, and can be under half the real one."]}, "run_times": {"this_property": ["r²SCAN+rVV10 single point with band energies, 2 runs (9 atoms, 4×4×4 k-mesh): 32 s (bands at 10 k-points) and 65 s (bands at 40 k-points) on 4 vCPUs (Intel Xeon).", "r²SCAN+rVV10 single point with band energies, 4 runs (9 atoms, 4×4×4 k-mesh): from 40 s (bands at 61 k-points) to 81 s (bands at 320 k-points) on 16 vCPUs (Intel Xeon), summing to 3.8 min.", "BoltzTraP2, band interpolation and Boltzmann transport (9 atoms, 9 bands, 272 irreducible k-points): 6 s on 4 vCPUs (AMD EPYC).", "Together these used 68 vCPU-minutes."]}}